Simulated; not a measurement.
{"formula": "Mg(ClO4)2", "space_group": "P2_1/c", "property": "band gap", "method": {"name": "HSE06, without phonons or spin–orbit coupling, but for the values that name the coupling", "program": "dft"}, "notes": ["Coordinates of k are in the reciprocal axes of the conventional cell."], "values": {"band_gap_eV": 7.87, "gap_type": "indirect", "valence_top_at": "zone-boundary point k = (0.5, 0, 0)", "conduction_bottom_at": "Γ", "least_direct_gap_eV": 7.91, "least_direct_gap_at": "Γ", "band_gap_with_spin_orbit_eV": 7.87}, "structure": {"cell": {"a": 4.874, "b": 8.482, "c": 7.865, "beta": 119.54}, "sites": [["Mg", "2a", 0, 0, 0], ["Cl", "4e", 0.308, 0.1705, 0.7491], ["O", "4e", 0.0621, 0.1199, 0.7906], ["O", "4e", 0.2765, 0.1606, 0.2158], ["O", "4e", 0.2882, 0.09, 0.5865], ["O", "4e", 0.388, 0.6441, 0.5749]], "relaxed_in": "r²SCAN", "starting_structure": "a measured one from the Crystallography Open Database"}, "ground_state": {"method": "r²SCAN", "program": "dft", "energy_above_hull_meV_per_atom": 83, "band_gap_eV": 6.55, "magnetic_order": "none"}, "notes_on_the_results": {"notes": ["Spin–orbit coupling doesn't change the gap in r²SCAN on this structure, and so is taken not to change HSE06's."], "on_the_method": {"known_error": "In our tests on 19 crystals other than halides to which it gave over 6 eV, HSE06 missed the measured gap, mostly an edge of absorption, by 0.65 eV on average, and was usually too narrow."}}, "run_times": {"this_property": ["HSE06 single point with band energies (22 atoms, 20 k-points, bands at 6 k-points): 19 s on 16 vCPUs (AMD EPYC).", "r²SCAN+SOC single point with band energies (22 atoms, 36 k-points, with a search for the band edges over many further k-points): 16 s on 16 vCPUs (AMD EPYC).", "Together these used 9.3 vCPU-minutes.", "Of these, the runs added for a study of the band edges with spin–orbit coupling (methods run: r²SCAN+SOC) used 4.3 vCPU-minutes.", "A calculation may also rest on runs that weren't added for it."]}}